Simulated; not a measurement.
{"title": "Ru dissolved in ZrB₂", "series": ["Guests in ZrB₂, between the sites", "Guests in ZrB₂, on the B site", "Guests in ZrB₂, on the Zr site", "Ru in conducting borides, oxides and phosphides, between the sites", "Ru in conducting borides, oxides and phosphides, on a metal's site", "Ru in conducting borides, oxides and phosphides, on a non-metal's site"], "method": "Plane-wave PAW DFT in our DFT code, in a neutral periodic cell of the ideal crystal, of fixed size, at 0 K, with no zero-point energy or spin–orbit coupling. The learned potential PET-OMat-S 1.0 proposed starting structures, and gives none of the values. r²SCAN relaxed them with quicker settings: a 2×2×2 k-mesh, a smearing of 0.2 eV, coarser grids, larger cores for a host's late metals, and plane waves that fade out around 390 eV. r²SCAN's energies are single points at those structures, on a 5×5×5 mesh (interpolated from a coarser one) with that cutoff at 450 eV and a search for lower electronic and magnetic states, and are extrapolated from a smearing of 0.1 eV to none. PBEsol, RPBE and optB86b-vdW gave single points on the coarse mesh, with spin only where r²SCAN has moments and with those structures stretched to each one's own lattice, and take r²SCAN's correction for the mesh.", "definitions": "A solution energy is that of putting one guest atom in the crystal, and is positive where that costs energy. The guest comes from hexagonal close-packed Ru. A removed host atom goes to a reservoir at either of two limits. Each is where the host meets that pure element (hexagonal close-packed Zr; α-rhombohedral B) or, if that comes first, where the other element's vacancies cost nothing. Each method has its own limits, which are named as in r²SCAN. These are outer bounds, which ignore antisites, the host's other compounds and any that the guest would form. A relaxation volume is by how much the defect would swell the crystal at a fixed shape (which the bulk modulus also assumes), from the cell's pressure. The strain energy is roughly what that swelling would take off the solution energy, and hasn't been taken off. A route's highest saddle includes the making of any vacancy, and so is its activation energy in equilibrium, along its easiest direction. Routes and sites that aren't listed aren't compared, and may be lower.", "known_errors": "These solution energies haven't been checked against measurements. Interstitials' barriers in compounds haven't been checked against measurements. In compounds, activation energies were on average 51% off the measured ones, and 9 of 10 were too high. That misses our mark for the values. In tests, a final mesh 1.6 times as dense moved 9 solution energies by 0.03 eV on average (0.9% of their size, and 0.06 eV at most). Cells of twice the size moved 15 solution energies by 0.05 eV on average (1.4% of their size, and 0.19 eV at most). VASP in our DFT code's place moved 9 solution energies by 0.01 eV on average (0.3% of their size, and 0.03 eV at most).", "doubts": ["Some of these results are doubtful; see the notes after them."], "host": {"name": "ZrB₂", "structure": "AlB₂ type", "space_group": "P6/mmm (191)", "r²SCAN lattice constants, Å": [3.168, 3.168, 3.551], "r²SCAN bulk modulus, GPa": 243, "supercell": "192 sites, at least 12.67 Å from their images", "formation energy, eV per atom": {"r²SCAN": -1.07, "PBEsol": -1.08, "RPBE": -1.0, "optB86b-vdW": -1.05}, "r²SCAN mean Bader charges, e": {"Zr": 1.65, "B": -0.83}, "r²SCAN chemical potentials, in eV from the pure elements'": {"Zr-rich": {"Zr": 0.0, "B": -1.6}, "B-rich": {"Zr": -3.2, "B": 0.0}}}, "sites": {"on the Zr site": {"solution energy, eV": {"against pure Zr": {"r²SCAN": 4.62, "PBEsol": 4.54, "RPBE": 4.28, "optB86b-vdW": 4.47}, "Zr-rich": {"r²SCAN": 4.62, "PBEsol": 4.54, "RPBE": 4.28, "optB86b-vdW": 4.47}, "B-rich": {"r²SCAN": 1.42, "PBEsol": 1.29, "RPBE": 1.29, "optB86b-vdW": 1.31}}, "agreement": "r²SCAN, PBEsol, RPBE and optB86b-vdW put its value against pure Zr from 4.28 to 4.62 eV, a spread of 7% of r²SCAN's value.", "in r²SCAN": {"guest's nearest atoms' distances, Å": {"B": [2.53, 2.53, 2.53, 2.53, 2.53, 2.53, 2.53, 2.53, 2.53, 2.53, 2.54, 2.54], "Zr": [3.15, 3.15, 3.15, 3.15, 3.15, 3.15]}, "guest's Bader charge, e": 0.2, "guest's Bader volume, Å³": 14.9, "guest's moment, μB": 0.0, "relaxation volume, Å³": -5.1, "those distances in the perfect crystal, Å": {"B": [2.55, 2.55, 2.55, 2.55, 2.55, 2.55, 2.55, 2.55, 2.55, 2.55, 2.55, 2.55], "Zr": [3.17, 3.17, 3.17, 3.17, 3.17, 3.17]}, "guest's distance from the site, Å": 0.0, "largest move of a host atom, Å": 0.03, "strain energy of the fixed cell, eV": 0.01, "atoms around the guest (x y z from it, Å)": "B 0.00 1.81 1.77; B 1.56 0.90 1.77; B -1.56 -0.90 1.77; B 0.00 -1.81 1.77; B -1.57 0.90 1.77; B 1.57 -0.90 1.77; B 0.00 1.80 -1.78; B 1.56 0.90 -1.78; B -1.56 -0.90 -1.78; B 0.00 -1.81 -1.78; B -1.57 0.90 -1.78; B 1.57 -0.90 -1.78; Zr 1.58 2.73 0.00; Zr -1.58 -2.73 0.00; Zr -1.58 2.73 0.00; Zr -3.15 0.00 0.00; Zr 3.15 0.00 0.00; Zr 1.58 -2.73 0.00"}}, "on the B site": {"solution energy, eV": {"against pure B": {"r²SCAN": 5.67, "PBEsol": 5.92, "RPBE": 5.56, "optB86b-vdW": 5.76}, "Zr-rich": {"r²SCAN": 4.07, "PBEsol": 4.3, "RPBE": 4.07, "optB86b-vdW": 4.18}, "B-rich": {"r²SCAN": 5.67, "PBEsol": 5.92, "RPBE": 5.56, "optB86b-vdW": 5.76}}, "agreement": "r²SCAN, PBEsol, RPBE and optB86b-vdW put its value against pure B from 5.56 to 5.92 eV, a spread of 6% of r²SCAN's value.", "in r²SCAN": {"guest's nearest atoms' distances, Å": {"B": [2.02, 2.03, 2.03], "Zr": [2.63, 2.63, 2.63, 2.63]}, "guest's Bader charge, e": -1.27, "guest's Bader volume, Å³": 16.1, "guest's moment, μB": 0.0, "relaxation volume, Å³": 16.1, "those distances in the perfect crystal, Å": {"B": [1.83, 1.83, 1.83]}, "guest's distance from the site, Å": 0.01, "largest move of a host atom, Å": 0.2, "strain energy of the fixed cell, eV": 0.1, "atoms around the guest (x y z from it, Å)": "B -1.75 1.01 0.00; B 0.01 -2.03 0.00; B 1.76 1.01 0.00; Zr -1.62 -0.94 1.84; Zr -1.62 -0.94 -1.84; Zr 0.01 1.87 1.84; Zr 0.01 1.87 -1.84; Zr 1.63 -0.94 1.84; Zr 1.63 -0.94 -1.84; B -3.21 0.01 0.00; B -1.62 2.77 0.00; B -1.59 -2.80 0.00; B 1.63 2.77 0.00; B 1.60 -2.80 0.00; B 3.22 0.01 0.00"}}, "added, as an interstitial": {"solution energy, eV": {"r²SCAN": 8.7, "PBEsol": 9.03, "RPBE": 8.49, "optB86b-vdW": 8.76}, "agreement": "r²SCAN, PBEsol, RPBE and optB86b-vdW put it from 8.49 to 9.03 eV, a spread of 6% of r²SCAN's value.", "in r²SCAN": {"form": "The guest is on a site of B, 0.07 Å from its centre. Empty or shared site: B (1.8 Å from the guest). An atom of B (2.0 Å from the guest) lies off the sites, 1.47 Å from an atom of B. An atom of B (2.0 Å from the guest) lies off the sites, 1.47 Å from an atom of B.", "guest's nearest atoms' distances, Å": {"B": [2.03, 2.03, 2.06, 2.06], "Zr": [2.63, 2.63]}, "guest's moment, μB": 0.0, "relaxation volume, Å³": 28.3, "atoms around the guest (x y z from it, Å)": "B 1.27 -1.59 0.00; B 2.01 -0.31 0.00; B -0.02 2.06 0.00; B -1.80 -1.01 0.00; Zr -1.66 0.96 -1.81; Zr -1.66 0.96 1.81; Zr -0.12 -1.90 1.87; Zr 1.58 1.05 1.87; Zr 1.58 1.05 -1.87; Zr -0.12 -1.90 -1.87; B -1.63 2.82 0.00; B -3.26 0.00 0.00; B 1.56 2.87 0.00; B -1.70 -2.78 0.00; B 1.47 -3.09 0.00; B 3.41 0.27 0.00", "strain energy of the fixed cell, eV": 0.31}}}, "compared": {"Zr-rich": {"lowest of these sites": {"r²SCAN": "B site", "PBEsol": "B site", "RPBE": "B site", "optB86b-vdW": "B site"}, "each route's highest saddle over the guest on its lowest site, eV": {"as an interstitial": {"r²SCAN": 7.04, "PBEsol": 6.93, "RPBE": 6.84, "optB86b-vdW": 6.89}, "by Zr vacancies": {"r²SCAN": 10.14, "PBEsol": 10.57, "RPBE": 9.53, "optB86b-vdW": 10.13}}, "lowest of these routes": {"r²SCAN": "as an interstitial", "PBEsol": "as an interstitial", "RPBE": "as an interstitial", "optB86b-vdW": "as an interstitial"}}, "B-rich": {"lowest of these sites": {"r²SCAN": "Zr site", "PBEsol": "Zr site", "RPBE": "Zr site", "optB86b-vdW": "Zr site"}, "each route's highest saddle over the guest on its lowest site, eV": {"as an interstitial": {"r²SCAN": 9.69, "PBEsol": 9.94, "RPBE": 9.61, "optB86b-vdW": 9.76}, "by Zr vacancies": {"r²SCAN": 6.39, "PBEsol": 7.08, "RPBE": 6.33, "optB86b-vdW": 6.68}}, "lowest of these routes": {"r²SCAN": "by Zr vacancies", "PBEsol": "by Zr vacancies", "RPBE": "by Zr vacancies", "optB86b-vdW": "by Zr vacancies"}}}, "notes_on_the_results": {"doubts": ["The route as an interstitial has doubts, which its own record lists.", "The route by Zr vacancies has doubts, which its own record lists."]}, "run_times": ["r²SCAN relaxation of the perfect supercell, in our DFT code (192 atoms): 78 s on 16 vCPUs (AMD EPYC).", "r²SCAN single points at the full cutoff, on the fine mesh with a search for lower electronic states, and on the coarse mesh, in our DFT code, 6 runs (192 to 193 atoms): 702 to 1,524 s each on 16 vCPUs (AMD EPYC).", "single points in PBEsol, RPBE, optB86b-vdW, in our DFT code, 4 runs (192 to 193 atoms): 159 to 1,232 s each on 8 vCPUs (AMD EPYC).", "relaxations of a reference crystal or molecule in each functional, in our DFT code, 8 runs (2 to 36 atoms): 6 to 37 s each on 8 vCPUs (AMD EPYC).", "a search for single sites' forms with the learned potential PET-OMat-S 1.0, which only proposes structures, 2 runs (192 atoms): 236 to 260 s each on 4 vCPUs (AMD EPYC).", "r²SCAN relaxations of one site, in our DFT code, 2 runs (192 atoms): 318 to 445 s each on 8 vCPUs (AMD EPYC).", "r²SCAN single points at the full cutoff, on the fine mesh with a search for lower electronic states, and on the coarse mesh, in our DFT code, 2 runs (192 to 193 atoms): 666 to 672 s each on 32 vCPUs (AMD EPYC, Intel Xeon).", "a search for forms and paths with the learned potential PET-OMat-S 1.0, which only proposes structures (193 atoms): 2,249 s on 8 vCPUs (AMD EPYC).", "a stretch of the search for the lowest path, which is many r²SCAN relaxations and elastic bands, in our DFT code, 7 runs (193 atoms): 5 to 3,412 s each on 16 vCPUs (AMD EPYC).", "single points in HSE06, in our DFT code (193 atoms): 62 s on one H200."]}